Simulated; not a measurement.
{"formula": "CrFe12Ge3", "space_group": "Pm-3m", "property": "optical response and colour of a metal", "method": {"name": "r²SCAN", "program": "dft", "known_error": "In our tests on 21 metals, its reflectance near 633 nm missed the measured one by 4 percentage points in the median, but by 19 to 28 in copper, TiN and AuAl₂, and in an earlier test by 38 in VN."}, "notes": ["The spectrum is that of independent particles, without local fields or spin–orbit coupling. The free electrons' damping isn't calculated, but taken as 0.1 eV. The transitions between bands are smeared by 0.1 eV, and their lifetimes, which would smooth peaks and dips, are left out.", "A reflectance is a flat surface's at normal incidence, and the colour is that of its mirror reflection in daylight. They and ε are means over polarisations. The film is free-standing and has that mean ε, and the sunlight is AM1.5G. The sphere is far smaller than the wavelength, and a value for a range is a mean over photon energy.", "These are the figures of the magnetic order that is given, and can change much with that order. The plasma energy and colour can be far off if the moments are false.", "The lowest plasmon is taken as the first energy at which ε₁ rises through zero with an ε₂ under 2, or under 5 if that zero is sharp. The strongest peak of energy loss can lie far higher. Over 8 eV ε₁ often grazes zero, so the plasmon can be many eV wide, and another zero could have counted. Its energy hasn't been tested against measurement.", "The remaining notes are on the crystal's structure and ground state.", "r²SCAN puts the magnetic metals Cr, Fe and Co too low in energy beside many of their compounds, so one that has been made can seem unstable, most of all where that element is among its competing phases.", "r²SCAN can give a metal moments that are too large, or that the real one lacks, and can choose the wrong order."], "structure": {"cell": {"a": 5.755}, "sites": [["Cr", "1a", 0, 0, 0], ["Fe", "1b", 0.5, 0.5, 0.5], ["Fe", "3d", 0.5, 0, 0], ["Fe", "8g", 0.2478, 0.2478, 0.2478], ["Ge", "3c", 0, 0.5, 0.5]], "relaxed_in": "r²SCAN", "starting_structure": "a calculated one, made by putting other elements into a structure from the Materials Project or the Crystallography Open Database and relaxing it with the learned potential PET-OMat"}, "values": {"unscreened_plasma_energy_of_free_electrons_eV": 4.25, "lowest_plasmon_eV": 16.92, "interband_onset_eV": null, "reflectance_percent": {"450 nm": 53, "550 nm": 65, "633 nm": 68, "650 nm": 67}, "permittivity_at_633_nm": {"ε1": -11, "ε2": 33}, "interband_ε2": {"0.5 eV": 73, "0.75 eV": 37, "1 eV": 27, "1.25 eV": 25, "1.5 eV": 29, "2 eV": 30, "3 eV": 13, "5 eV": 8.2}, "plasmonic_quality_−ε1/ε2_at_633_nm": 0.32, "colour_CIELAB": {"L*": 84, "a*": -1, "b*": 10, "C*": 10}, "sunlight_absorbed_by_an_opaque_piece_percent": 38, "daylight_through_a_10_nm_film_percent": 19, "absorption_of_a_small_sphere_in_water_um2_per_um3": {"400 to 700 nm": 15, "700 to 1350 nm": 4.5}, "mean_interband_ε2_from_800_to_2500_nm": 34}, "ground_state": {"method": "r²SCAN", "program": "dft", "energy_above_hull_meV_per_atom": 91, "magnetic_order": "ferrimagnetic"}, "notes_on_the_results": {"notes": ["The mean ε₁ first rises through zero at 1.23 eV, but with an ε₂ of 26 that is too damped to count as a plasmon. The lowest zero that is sharp, or has little loss, is the plasmon at 16.92 eV.", "Up to 8 eV, the mean ε₂ of the transitions between bands has a local peak of 39 at 1.8 eV. It is already over 1 at 0.3 eV, the lowest energy that is looked at, so no onset is given. A clear window, in which it stays under 1 just above the plasmon, is looked for only where the plasmon lies under 5 eV.", "The absorption of a small sphere of it in water has no strong, clear peak between 0.5 and 5 eV, but rises to 59 μm² per μm³ by 5 eV. The sphere's plasmon needs ε₁ near −3.5 and a small ε₂."]}, "run_times": {"this_property": ["r²SCAN single point with independent-particle optics (16 atoms, 1,024 k-points, 267 bands, k·p interpolation between the k-points, spin-polarised): 92 s on 16 vCPUs (AMD EPYC)."]}}